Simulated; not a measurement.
{"formula": "Hf2RhIr", "space_group": "Cmcm", "property": "relaxed structure and formation energy", "method": {"name": "r²SCAN", "program": "dft", "known_error": "On alloys and other crystals with few anions or none in our tests, it missed measured formation enthalpies by 0.05 eV per atom and volumes by 1.5% on average. Its competing phases and elements may have used any of our builds. Put on one zero, their energies agreed within 0.13 meV per atom in nine of ten, but about one magnetic run in fifty ended in another state."}, "notes": ["A learned potential took the relaxation's first steps, and DFT finished it. No distortion of lower symmetry was looked for, except any that an order of spins or orbitals brings, so the crystal may be unstable against one.", "The values with spin–orbit coupling rest on a further run, with no atom moved. All the others leave it out.", "The hull is built from a list of measured and predicted phases of these elements, in the same method. Most of those were relaxed by a learned potential and then loosely by DFT, which in a few left the potential's cell as it was.", "In our tests the cohesive energies of 22 transition metals missed by 0.4 eV per atom on average, and a compound carries its elements' errors in proportion.", "The states at the Fermi level are averaged over about 0.1 eV.", "A label such as Hf1 counts that element's sites, in the structure's order.", "The formation energy is relative to hcp Hf, fcc Rh and fcc Ir."], "structure": {"cell": {"a": 3.345, "b": 19.7, "c": 4.317}, "sites": [["Hf", "4c", 0, 0.0611, 0.25], ["Hf", "4c", 0, 0.8044, 0.25], ["Rh", "4c", 0, 0.4443, 0.25], ["Ir", "4c", 0, 0.6676, 0.25]], "relaxed_in": "r²SCAN", "before_relaxation": {"source": "a calculated one from the Open Quantum Materials Database", "space_group": "Cmcm", "cell": {"a": 3.349, "b": 19.761, "c": 4.34}, "sites": [["Hf", "4c", 0, 0.061, 0.25], ["Hf", "4c", 0, 0.8045, 0.25], ["Rh", "4c", 0, 0.4439, 0.25], ["Ir", "4c", 0, 0.6679, 0.25]]}}, "values": {"formation_energy_eV_per_atom": -1.027, "energy_above_hull_meV_per_atom": 0, "cohesive_energy_eV_per_atom": 7.35, "band_gap_eV": 0.0, "states_at_fermi_level_per_eV_per_atom": 0.33, "unenhanced_sommerfeld_coefficient_mJ_per_K2_per_mol_of_atoms": 0.77, "density_g_per_cm3": 15.23, "volume_Å3_per_atom": 17.78, "magnetic_order": "none", "formation_energy_with_spin_orbit_eV_per_atom": -1.029, "band_gap_with_spin_orbit_eV": 0.0, "states_at_fermi_level_with_spin_orbit_per_eV_per_atom": 0.32, "dimensions_of_bonding": 3, "is_polar": false, "nearest_neighbours_Å": {"Hf–Ir": 2.68, "Hf–Rh": 2.73}, "neighbours": {"Hf1": "2 Ir at 2.68 Å, 6 Rh (4 at 2.73 and 2 at 2.84 Å) and 6 Hf (2 at 3.23, 2 at 3.34 and 2 at 3.42 Å)", "Hf2": "5 Ir (1 at 2.70 and 4 at 2.79 Å), 2 Rh at 3.22 Å and 8 Hf (2 at 3.34, 2 at 3.42 and 4 at 3.47 Å)", "Rh": "8 Hf (4 at 2.73, 2 at 2.84 and 2 at 3.22 Å), 2 Rh at 3.08 Å and 2 Ir at 3.08 Å", "Ir": "7 Hf (2 at 2.68, 1 at 2.70 and 4 at 2.79 Å) and 2 Rh at 3.08 Å"}, "shortest_distances_of_other_pairs_Å": {"Ir–Ir": 3.34}, "lowest_mixture_of_other_formulas": [{"formula": "Hf6RhIr5", "space_group": "C2/m", "share_of_atoms": 0.6, "formation_energy_eV_per_atom": -1.041, "structure_is_by_analogy": true}, {"formula": "HfRh", "space_group": "Cmcm", "share_of_atoms": 0.4, "formation_energy_eV_per_atom": -0.946, "structure_is_by_analogy": true}], "energy_above_that_mixture_meV_per_atom": -24}, "notes_on_the_results": {"notes": ["Learned potentials relaxed some other structures of this formula and put them higher, and DFT didn't calculate them. The nearest is in space group Fm-3m, and is estimated to lie about 80 meV per atom higher.", "The relaxed crystal is itself among the listed phases, one from OQMD.", "No lower state came from starting with parallel spins."]}, "run_times": {"relaxation_and_ground_state": ["The learned potential PET-MAD, first guess at the structure, which DFT may not use (8 atoms): 16 s on 4 vCPUs (AMD EPYC).", "r²SCAN single point, 5 runs (8 atoms): from 17 s (80 k-points, spin-polarised) to 32 s (640 k-points) on 4 vCPUs (AMD EPYC), summing to 2.1 min.", "r²SCAN relaxation, 2 runs (8 atoms, 6 steps): 13 s (336 k-points) and 23 s (640 k-points) on 16 vCPUs (AMD EPYC).", "r²SCAN single point with band energies (8 atoms, 384 k-points, bands at 280 k-points): 13 s on 16 vCPUs (AMD EPYC).", "r²SCAN single point with density of states (8 atoms, 189 k-points, 1,512-point k-mesh for the density of states): 12 s on 16 vCPUs (AMD EPYC).", "r²SCAN+SOC single point with density of states (8 atoms, 189 k-points, 1,512-point k-mesh for the density of states): 43 s on 16 vCPUs (AMD EPYC).", "Together these used 37 vCPU-minutes."]}}